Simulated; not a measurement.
{"series": "cyclo[CH(CH3)CH2CH2CH2CH2]* → cyclo[C(CH3)CH2CH2CH2CH2]* + H*, on the clean faces of conductors", "what_changes": "the face", "about": "These values are gathered from the members' own records, and the series may have further members that aren't given here. A pair of members is compared in the methods that have both. The methods disagree on it if two put it in opposite orders, each by more than any stated margin, and it's otherwise too close to tell if one is within that margin. Signs are counted likewise. A percentage is null where the mean size is within the margin. Agreement between methods doesn't show that they're right.", "quantities": [{"quantity": "the reaction's energy, in eV", "methods_and_checks": ["Plane-wave PAW DFT. rev-vdW-DF2 made the structures and vibrations, from starts that learned potentials proposed, and r²SCAN+rVV10, optB88-vdW and RPBE are single points on those structures. optB88-vdW is close kin to rev-vdW-DF2, so their agreement shows little, and RPBE has no dispersion, so it binds large fragments too weakly. A star marks what is adsorbed. Each fragment is alone in its cell on a clean face, where a film that grows is crowded and rough. Energies are electronic, with no zero-point energy unless they say so. Against 9 binding energies of H, O and small molecules on Ru, Rh and Ir, derived from measurements, the mean absolute error was 0.33 eV (29% of the mean size) in rev-vdW-DF2, 0.49 (43%) in r²SCAN+rVV10, 0.33 (29%) in optB88-vdW and 0.29 (25%) in RPBE. In rev-vdW-DF2, all of them were too strong. RPBE's error is mostly that of NH₃ and two alkanes, which it binds too weakly or not at all. In rev-vdW-DF2, 7 differences between them of over 0.2 eV (0.61 on average) were 25% off, and 100% had the right sign. So rev-vdW-DF2 missed our pass mark (0.2 eV and 25%, with differences under 50% off and 85% right in sign). Trends between faces are barely tested. No measured case had a halogen, a precursor or a large ligand, or was on Mo or a compound."], "members": [{"member": "Al₃Sc(111)", "rev-vdW-DF2": 0.39, "r²SCAN+rVV10": 0.37, "optB88-vdW": 0.43, "RPBE": 0.87}, {"member": "D0₂₃-ZrAl₃(110)", "rev-vdW-DF2": 0.23, "r²SCAN+rVV10": 0.26, "optB88-vdW": 0.23, "RPBE": 0.56}, {"member": "HfN(100)", "rev-vdW-DF2": -0.16, "r²SCAN+rVV10": -0.52, "optB88-vdW": -0.31, "RPBE": 0.09}, {"member": "HfSi(210)", "rev-vdW-DF2": 0.52, "r²SCAN+rVV10": 0.53, "optB88-vdW": 0.59, "RPBE": 0.93}, {"member": "Ir(100)", "rev-vdW-DF2": -0.26, "r²SCAN+rVV10": -0.43, "optB88-vdW": -0.15, "RPBE": 0.14}, {"member": "Ir(111)", "rev-vdW-DF2": 0.02, "r²SCAN+rVV10": -0.11, "optB88-vdW": 0.1, "RPBE": 0.51}, {"member": "Ir(211)", "rev-vdW-DF2": -0.68, "r²SCAN+rVV10": -0.89, "optB88-vdW": -0.55, "RPBE": -0.3}, {"member": "Pt(111)", "rev-vdW-DF2": -0.03, "r²SCAN+rVV10": -0.23, "optB88-vdW": 0.07, "RPBE": 0.44}, {"member": "PtSi(011)", "rev-vdW-DF2": -0.98, "r²SCAN+rVV10": -1.29, "optB88-vdW": -0.92, "RPBE": -0.69}, {"member": "Rh(100)", "rev-vdW-DF2": -0.03, "r²SCAN+rVV10": -0.2, "optB88-vdW": 0.07, "RPBE": 0.51}, {"member": "Rh(111)", "rev-vdW-DF2": 0.09, "r²SCAN+rVV10": -0.07, "optB88-vdW": 0.2, "RPBE": 0.64}, {"member": "Rh(211)", "rev-vdW-DF2": -0.28, "r²SCAN+rVV10": -0.41, "optB88-vdW": -0.13, "RPBE": 0.01}, {"member": "Ru(0001)", "rev-vdW-DF2": 0.01, "r²SCAN+rVV10": -0.14, "optB88-vdW": 0.16, "RPBE": 0.65}, {"member": "ScSi(010)", "rev-vdW-DF2": 0.05, "r²SCAN+rVV10": 0.07, "optB88-vdW": 0.02, "RPBE": 0.39}, {"member": "ZrSi₂(021)", "rev-vdW-DF2": -0.45, "r²SCAN+rVV10": -0.64, "optB88-vdW": -0.37, "RPBE": 0.01}], "agreement": {"margin": 0.05, "all methods but RPBE": {"on_each_member's_sign": {"agree": 9, "disagree": 5, "too_close_to_tell": 1}, "on_each_pair's_order": {"agree": 88, "disagree": 5, "too_close_to_tell": 12}}, "all methods": {"on_each_member's_sign": {"agree": 5, "disagree": 7, "too_close_to_tell": 3}, "on_each_pair's_order": {"agree": 84, "disagree": 8, "too_close_to_tell": 13}}, "r²SCAN+rVV10 against rev-vdW-DF2": {"on_each_member's_sign": {"agree": 9, "disagree": 1, "too_close_to_tell": 5}, "on_each_pair's_order": {"agree": 92, "disagree": 2, "too_close_to_tell": 11}, "mean_difference": -0.143, "mean_absolute_difference_as_percent_of_the_mean_size": 54.1, "mean_absolute_difference_in_changes_between_members_as_percent_of_their_mean_size": 29.4}, "optB88-vdW against rev-vdW-DF2": {"on_each_member's_sign": {"agree": 10, "disagree": 0, "too_close_to_tell": 5}, "on_each_pair's_order": {"agree": 89, "disagree": 2, "too_close_to_tell": 14}, "mean_difference": 0.0667, "mean_absolute_difference_as_percent_of_the_mean_size": 32.5, "mean_absolute_difference_in_changes_between_members_as_percent_of_their_mean_size": 18.8}, "RPBE against rev-vdW-DF2": {"on_each_member's_sign": {"agree": 6, "disagree": 2, "too_close_to_tell": 7}, "on_each_pair's_order": {"agree": 86, "disagree": 3, "too_close_to_tell": 16}, "mean_difference": 0.421, "mean_absolute_difference_as_percent_of_the_mean_size": 151.2, "mean_absolute_difference_in_changes_between_members_as_percent_of_their_mean_size": 29.6}}}, {"quantity": "the barrier, as the rise from the reactants to the highest of them, the top and the products, in eV", "methods_and_checks": ["Plane-wave PAW DFT. rev-vdW-DF2 made the structures and vibrations, from starts that learned potentials proposed, and r²SCAN+rVV10, optB88-vdW and RPBE are single points on those structures. optB88-vdW is close kin to rev-vdW-DF2, so their agreement shows little, and RPBE has no dispersion, so it binds large fragments too weakly. A star marks what is adsorbed. Each fragment is alone in its cell on a clean face, where a film that grows is crowded and rough. Energies are electronic, with no zero-point energy unless they say so. Against 15 barriers of small molecules on Ru, Rh, Ir and NiAl, derived from measurements (three are those of functionals that match molecular beams, one of them RPBE), the mean absolute error was 0.41 eV (46% of the mean size) in rev-vdW-DF2, 0.50 (55%) in r²SCAN+rVV10, 0.35 (39%) in optB88-vdW and 0.16 (18%) in RPBE. On average rev-vdW-DF2 put the 7 from the gas 0.56 eV (77%) too low, the 5 splittings on the surface 0.29 eV (31%) too low and the 3 recombinations 0.28 eV (22%) too high. In rev-vdW-DF2, 29 differences between them of over 0.2 eV (0.87 on average) were 58% off, and 86% had the right sign. So rev-vdW-DF2 missed our pass mark (0.2 eV and 25%, with differences under 50% off and 85% right in sign). RPBE met it. Trends between faces are barely tested. No measured case had a halogen, a precursor or a large ligand, or was on Mo or a silicide."], "members": [{"member": "Al₃Sc(111)", "rev-vdW-DF2": 1.17, "r²SCAN+rVV10": 1.23, "optB88-vdW": 1.24, "RPBE": 1.59}, {"member": "D0₂₃-ZrAl₃(110)", "rev-vdW-DF2": 1.39, "r²SCAN+rVV10": 1.44, "optB88-vdW": 1.45, "RPBE": 1.68}, {"member": "HfN(100)", "rev-vdW-DF2": 1.49, "r²SCAN+rVV10": 1.44, "optB88-vdW": 1.57, "RPBE": 1.96}, {"member": "HfSi(210)", "rev-vdW-DF2": 1.02, "r²SCAN+rVV10": 1.06, "optB88-vdW": 1.13, "RPBE": 1.35}, {"member": "Ir(100)", "rev-vdW-DF2": 0.59, "r²SCAN+rVV10": 0.52, "optB88-vdW": 0.68, "RPBE": 0.93}, {"member": "Ir(111)", "rev-vdW-DF2": 0.79, "r²SCAN+rVV10": 0.73, "optB88-vdW": 0.9, "RPBE": 1.14}, {"member": "Ir(211)", "rev-vdW-DF2": 0.33, "r²SCAN+rVV10": 0.19, "optB88-vdW": 0.5, "RPBE": 0.77}, {"member": "Pt(111)", "rev-vdW-DF2": 0.79, "r²SCAN+rVV10": 0.71, "optB88-vdW": 0.89, "RPBE": 1.17}, {"member": "PtSi(011)", "note": "Further bonds part past its top.", "rev-vdW-DF2": 1.0, "r²SCAN+rVV10": 0.93, "optB88-vdW": 1.07, "RPBE": 1.0}, {"member": "Rh(100)", "rev-vdW-DF2": 0.62, "r²SCAN+rVV10": 0.55, "optB88-vdW": 0.72, "RPBE": 1.03}, {"member": "Rh(111)", "rev-vdW-DF2": 0.78, "r²SCAN+rVV10": 0.72, "optB88-vdW": 0.88, "RPBE": 1.19}, {"member": "Rh(211)", "rev-vdW-DF2": 0.36, "r²SCAN+rVV10": 0.31, "optB88-vdW": 0.51, "RPBE": 0.67}, {"member": "Ru(0001)", "rev-vdW-DF2": 0.79, "r²SCAN+rVV10": 0.74, "optB88-vdW": 0.92, "RPBE": 1.25}, {"member": "ScSi(010)", "rev-vdW-DF2": 1.1, "r²SCAN+rVV10": 1.21, "optB88-vdW": 1.14, "RPBE": 1.46}, {"member": "ZrSi₂(021)", "rev-vdW-DF2": 1.12, "r²SCAN+rVV10": 1.01, "optB88-vdW": 1.16, "RPBE": 1.32}], "agreement": {"margin": 0.05, "all methods but RPBE": {"on_each_member's_sign": {"agree": 15, "disagree": 0}, "on_each_pair's_order": {"agree": 90, "disagree": 0, "too_close_to_tell": 15}}, "all methods": {"on_each_member's_sign": {"agree": 15, "disagree": 0}, "on_each_pair's_order": {"agree": 85, "disagree": 5, "too_close_to_tell": 15}}, "r²SCAN+rVV10 against rev-vdW-DF2": {"on_each_member's_sign": {"agree": 15, "disagree": 0}, "on_each_pair's_order": {"agree": 91, "disagree": 0, "too_close_to_tell": 14}, "mean_difference": -0.0367, "mean_absolute_difference_as_percent_of_the_mean_size": 8.0, "mean_absolute_difference_in_changes_between_members_as_percent_of_their_mean_size": 19.1}, "optB88-vdW against rev-vdW-DF2": {"on_each_member's_sign": {"agree": 15, "disagree": 0}, "on_each_pair's_order": {"agree": 92, "disagree": 0, "too_close_to_tell": 13}, "mean_difference": 0.0947, "mean_absolute_difference_as_percent_of_the_mean_size": 10.6, "mean_absolute_difference_in_changes_between_members_as_percent_of_their_mean_size": 10.8}, "RPBE against rev-vdW-DF2": {"on_each_member's_sign": {"agree": 15, "disagree": 0}, "on_each_pair's_order": {"agree": 88, "disagree": 4, "too_close_to_tell": 13}, "mean_difference": 0.345, "mean_absolute_difference_as_percent_of_the_mean_size": 38.8, "mean_absolute_difference_in_changes_between_members_as_percent_of_their_mean_size": 31.0}}}]}